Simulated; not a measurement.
{"formula": "Fe4(PO4)3(OH)3", "space_group": "C2/c", "property": "effective masses", "method": {"name": "r²SCAN+U without spin–orbit coupling or phonons, as the bare bands' conductivity masses, averaged over each edge's carriers at 300 K", "program": "The DFT code and BoltzTraP2 26.3.1"}, "notes": ["A carrier's mass is the harmonic mean over directions.", "The distance to the next band is the least at one k-point, among the states within 0.1 eV of the edge.", "The moments are held in their order, which a real crystal may have lost at 300 K. Another order, even of nearly the same energy, can halve or double a heavy mass.", "Values are capped at 50 mₑ. A heavier mass is only rough, and the interpolation's noise can make it far too light.", "These masses can depend strongly on the U, and with the same U two codes differed by a quarter in one of our tests. Real carriers in such a crystal may hop as small polarons, which are left out.", "Coordinates of k are in the reciprocal axes of the conventional cell.", "The remaining notes are on the crystal's structure and ground state.", "In our tests on oxides, the gap in r²SCAN with a U missed measured ones by 0.5 eV on average, and was about as often too wide as too narrow.", "r²SCAN+U can choose the wrong magnetic order, or give one to a crystal that really has none."], "caution": "Some of these results are doubtful; see the notes after them.", "values": {"electron_mass_mₑ": 48, "electron_masses_by_direction_mₑ": {"along b": 33, "at 28° from [101]": 44, "at 21° from [10−1]": "over 50"}, "electron_density_of_states_mass_mₑ": 20, "effective_density_of_conduction_states_at_300_K_per_cm3": 2.2e+21, "conduction_bottom_at": "Γ", "distance_to_the_next_conduction_band_of_its_spin_eV": 0.0, "hole_mass_mₑ": 2.7, "hole_masses_by_direction_mₑ": {"along b": 2.1, "at 31° from [101]": 2.5, "at 18° from [10−1]": 4.7}, "hole_density_of_states_mass_mₑ": 3.5, "effective_density_of_valence_states_at_300_K_per_cm3": 1.7e+20, "valence_top_at": "zone-boundary point k = (0.5, 0.5, −0.5)", "distance_to_the_next_valence_band_of_its_spin_eV": 0.04}, "structure": {"cell": {"a": 19.592, "b": 7.443, "c": 7.459, "beta": 102.51}, "sites": [["Fe", "8f", 0.0768, 0.2234, 0.158], ["Fe", "8f", 0.1692, 0.4871, 0.8562], ["H", "4e", 0, -0.0054, 0.25], ["H", "8f", 0.206, 0.2957, 0.1277], ["P", "4e", 0, 0.6172, 0.25], ["P", "8f", 0.1696, 0.1382, 0.5891], ["O", "4e", 0, 0.1251, 0.25], ["O", "8f", 0.0216, 0.2618, 0.9165], ["O", "8f", 0.0627, 0.4954, 0.2351], ["O", "8f", 0.1142, 0.004, 0.6148], ["O", "8f", 0.1394, 0.2593, 0.421], ["O", "8f", 0.1645, 0.3722, 0.1022], ["O", "8f", 0.1905, 0.26, 0.7581], ["O", "8f", 0.2341, 0.0408, 0.5548]], "relaxed_in": "r²SCAN+U (U = 2.5 eV on Fe)", "starting_structure": "a measured one from the Crystallography Open Database"}, "ground_state": {"method": "r²SCAN+U", "program": "dft", "energy_above_hull_meV_per_atom": 0, "magnetic_order": "antiferromagnetic"}, "notes_on_the_results": {"notes": ["Electrons, whose edge lies at Γ: 32.9 mₑ along b, 43.5 at 28° from [101] and 110 at 21° from [10−1], with a harmonic mean of 48.3. Their density-of-states mass, with all bands and valleys, is 19.7 mₑ. At the edge's own wavevector, the next band of its spin lies 0.08 eV higher. Among the states within 0.1 eV of the edge, that vertical distance falls to zero."], "on_the_method": {"known_error": "We have no test on magnets or on bands as narrow as its electrons', whose masses depend strongly on the functional and the U, and whose real carriers often hop as small polarons."}}, "run_times": {"this_property": ["r²SCAN+U single point with band energies, 9 runs (50 atoms, 75 k-points, spin-polarised): from 56 s (bands at 1 k-point) to 3.4 min (bands at 160 k-points) on 16 vCPUs, summing to 22 min.", "BoltzTraP2, band interpolation and Boltzmann transport (50 atoms, 38 bands, 578 irreducible k-points): 10 s on 4 vCPUs (AMD EPYC).", "Together these used 5.9 vCPU-hours."]}}